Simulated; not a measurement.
{"formula": "Mg17CoAl11", "space_group": "Cm", "property": "magnetic ground state among collinear orders", "method": {"name": "r²SCAN", "program": "dft", "known_error": "On metals of V to Ni other than oxides and halides in our tests, it told rightly whether a magnet has a net moment or is an antiferromagnet in 82 of 96, made strong magnets' net moments 14% too large on average, and gave moments to 13 of 22 that have no magnetic order. Its competing phases and elements may have used any of our builds. Put on one zero, their energies agreed within 0.13 meV per atom in nine of ten, but about one magnetic run in fifty ended in another state."}, "notes": ["The moments are spins alone, and a site's is that within a sphere whose radius is about 0.4 of its atom's shortest bond.", "r²SCAN puts the magnetic metals Cr, Fe and Co too low in energy beside many of their compounds, so one that has been made can seem unstable, most of all where that element is among its competing phases.", "Plain r²SCAN's moments in the antiferromagnetic metals that we tested were about right where the measured ones are large, but 1 to 2 μB too high where those are about 2 μB or less. Plain r²SCAN also gives moments, small or large, to many metals that have no magnetic order."], "caution": "Some of these results are doubtful; see the notes after them.", "values": {"magnetic_order": "antiferromagnetic", "kind_of_order_is_decided_in_this_method": true, "net_moment_μB_per_formula_unit": 0.0, "site_moments_μB": {"Co": [0.87, -0.87]}, "list_of_orders": [{"order": "the ground state's order (spins opposed in all of the Co–Co pairs at 8.88 Å, all at 8.99 Å and all at 9.02 Å)", "energy_meV_per_magnetic_atom": -3.4}, {"order": "spins opposed in none of the Co–Co pairs at 8.88 Å, none at 8.99 Å and all at 9.02 Å", "energy_meV_per_magnetic_atom": -1.2}, {"order": "spins opposed in none of the Co–Co pairs at 8.88 Å, all at 8.99 Å and half at 9.02 Å", "energy_meV_per_magnetic_atom": -0.9}, {"order": "parallel spins", "energy_meV_per_magnetic_atom": 0}]}, "structure": {"cell": {"a": 10.368, "b": 14.768, "c": 8.876, "beta": 124.94}, "sites": [["Mg", "2a", 0, 0, 0], ["Mg", "2a", 0.0013, 0, 0.365], ["Mg", "2a", 0.3225, 0, 0.0709], ["Mg", "2a", 0.3567, 0, 0.7048], ["Mg", "2a", 0.6203, 0, 0.6399], ["Mg", "4b", 0.0201, 0.3023, 0.6747], ["Mg", "4b", 0.0478, 0.3588, 0.3598], ["Mg", "4b", 0.2034, 0.2006, 0.0441], ["Mg", "4b", 0.3338, 0.3331, 0.369], ["Mg", "4b", 0.3439, 0.3454, 0.7464], ["Mg", "4b", 0.4437, 0.1575, 0.959], ["Co", "2a", 0.8368, 0, 0.5479], ["Al", "2a", 0.6523, 0, 0.2129], ["Al", "4b", 0.0856, 0.0894, 0.7195], ["Al", "4b", 0.1887, 0.1828, 0.5483], ["Al", "4b", 0.2261, 0.409, 0.9939], ["Al", "4b", 0.2774, 0.0897, 0.3556], ["Al", "4b", 0.4985, 0.3183, 0.1717]], "relaxed_in": "r²SCAN", "starting_structure": "a calculated one from the Open Quantum Materials Database"}, "ground_state": {"method": "r²SCAN", "program": "dft", "energy_above_hull_meV_per_atom": 46}, "notes_on_the_results": {"notes": ["By their coarse meshes of k-points, the list's energies can be several meV off.", "Spins are opposed in all of the Co–Co pairs at 8.88 Å and in all at 8.99 Å. With its spins parallel, the net moment is 0.66 μB per formula unit, which counts the spin outside the spheres too.", "This is the lowest state found from seven collinear starts. The list's distances and energies, per Co, are from rougher runs with fewer k-points, on the structure relaxed from parallel spins. With the full k-points, and relaxed only where that promised a gain, this state lies 4.0 meV per Co below parallel spins. Relaxing this order promised next to no gain, so its structure is the one to which the parallel start relaxed. The list leaves out further states, from +2.0 up."]}}